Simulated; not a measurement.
{"formula": "Mn2B", "space_group": "I4/mcm", "property": "thermal expansion", "method": {"name": "the quasi-harmonic approximation to first order (Grüneisen's relation), by finite displacements in r²SCAN", "program": "The DFT code for the forces and stresses, with our own scripts for the phonons and their sums", "known_error": "In our test of r²SCAN on 24 metals, mostly elements, which left out unsettled results, the mean coefficient near 300 K was typically 10% from the measured one, and nine in ten were within 27%."}, "notes": ["Wavevectors q are in the reciprocal axes of the conventional cell.", "The remaining notes are on the crystal's structure and ground state.", "r²SCAN can give a metal moments that are too large, or that the real one lacks, and can choose the wrong order."], "caution": "The crystal's structure or ground state is in some doubt; see the notes after the results.", "values": {"mean_linear_expansion_at_300_K_1e-6_per_K": null}, "structure": {"cell": {"a": 5.097, "c": 4.229}, "sites": [["Mn", "8h", 0.1625, 0.6625, 0], ["B", "4a", 0, 0, 0.25]], "relaxed_in": "r²SCAN", "starting_structure": "a measured one from the Crystallography Open Database"}, "ground_state": {"method": "r²SCAN", "program": "dft", "energy_above_hull_meV_per_atom": 40, "magnetic_order": "ferrimagnetic"}, "notes_on_the_results": {"notes": ["The expansion isn't settled, since its modes vary too much over the zone: a set of wavevectors and a finer one give mean linear coefficients of 9.0 and 9.2 × 10⁻⁶/K, and differ by up to 3.0 along an axis. The numbers that follow may be far off, and aren't counted as results. The phonons are frozen waves at 6 special wavevectors, in supercells of up to 24 atoms, with the crystal pulled and pushed by up to 0.8%. As a check, a set that samples the zone more coarsely (2 special wavevectors, in supercells of up to 12 atoms) gives a mean coefficient of 9.0 × 10⁻⁶/K and a mean Grüneisen parameter of 1.62, both at 300 K. Along an axis the two sets' coefficients differ by up to 3.0 × 10⁻⁶/K. Both sets were chosen by the learned potential PET-OMat, which gives 13.3 × 10⁻⁶/K for the mean coefficient at 300 K, on a structure that the potential relaxed and DFT didn't.", "At 300 K the mean linear coefficient is 9.2 × 10⁻⁶/K: 9.8 across c and 8.1 along c. The mean coefficient is 3.5 at 100 K, 7.5 at 200 K, 10.1 at 400 K, 10.5 at 500 K, 10.9 at 700 K, 11.1 at 1000 K and 11.1 at 1300 K, and averages 10.7 from 300 to 1000 K. The modes and the stiffness are kept as at 0 K, so above 300 K a real crystal's coefficient usually rises further than these do.", "At 300 K the coefficient is the mean Grüneisen parameter, 1.65, times the heat capacity, 3.61 J/(K cm³), over three times the bulk modulus, 214.7 GPa by Reuss's bound, all at the volume that zero-point motion gives at 0 K. The first two multiply to the thermal pressure coefficient, by which the pressure rises at fixed volume: 5.95 MPa/K. The full quasi-harmonic approximation, which lets the crystal soften as it swells and here, as a simplification, takes each frequency as a straight line in the strain, gives 9.7 × 10⁻⁶/K, which is no surer.", "The lowest third of the modes, at 201 cm⁻¹ on average and with 92% of their kinetic energy on Mn, have a Grüneisen parameter of 1.90, and add 4.1 × 10⁻⁶/K to the mean coefficient. For the middle third (287 cm⁻¹, 97% on Mn) those are 1.39 and 2.8, and for the highest (528 cm⁻¹, 90% on B) 1.76 and 2.5. In the coarser set of wavevectors the parameters differ from these by up to 0.11, and the frequencies by up to 2%. The electrons add −0.1 × 10⁻⁶/K to the mean coefficient. No mode at these wavevectors has a negative Grüneisen parameter.", "If the cell were held, the thermal pressure would grow by 6.37 across c and 5.27 along c, in MPa/K. The compliances that turn that into strain, at the volume of 0 K, are S₁₁ + S₁₂ = 2.07, S₁₃ = −0.64 and S₃₃ = 3.07 per TPa.", "Zero-point motion changes the static crystal's volume by +0.80%, and warming to 300 K by a further +0.46%, which makes 9.27 Å³ per atom. That takes the bulk modulus from the static crystal's 221.4 GPa to 210.8. The heat capacity at 300 K is 20.0 J/(K·mol of atoms) at constant volume, and 20.3 at constant pressure. Of each, 0.2 is the electrons'.", "The calculated modes' frequencies follow, in cm⁻¹ at the volume of 0 K, with each one's Grüneisen parameter under an even pressure in brackets. At q = (1/4, 1/4, 0), which stands for 12.5% of the zone: 105 (2.08), 113 (1.27), 153 (6.21), 178 (1.32), 231 (2.09), 251 (1.54), 251 (1.14), 255 (1.08), 288 (1.87), 299 (1.13), 314 (1.37), 333 (1.16), 398 (3.48), 469 (1.23), 533 (1.59), 572 (1.39), 604 (1.44), 609 (1.25). At q = (1/2, 0, 0), which stands for 25.0% of the zone: 137 (4.15), 152 (1.30), 164 (2.63), 216 (1.24), 233 (1.61), 243 (1.81), 248 (1.49), 262 (1.43), 282 (1.68), 307 (1.13), 314 (1.42), 329 (1.28), 382 (3.56), 464 (1.27), 540 (1.69), 571 (1.39), 587 (1.39), 605 (1.26). At q = (3/4, 1/4, 0), which stands for 12.5% of the zone: 169 (3.55), 173 (5.24), 202 (1.49), 204 (1.41), 223 (1.39), 226 (1.15), 259 (1.64), 262 (1.11), 297 (1.61), 300 (1.38), 306 (1.16), 335 (1.39), 379 (2.89), 461 (1.27), 550 (1.68), 569 (1.29), 570 (1.38), 600 (1.27). At q = (1/4, 1/4, 1/2), which stands for 25.0% of the zone: 165 (1.33), 170 (1.60), 217 (1.73), 237 (1.12), 242 (1.50), 248 (1.44), 251 (1.49), 254 (1.46), 283 (1.46), 286 (1.28), 309 (1.35), 321 (1.39), 424 (2.51), 445 (1.82), 558 (1.53), 561 (1.54), 593 (1.36), 604 (1.24). At q = (0, 0, 1/2), which stands for 12.5% of the zone: 160 (1.64), 180 (1.28), 221 (2.12), 241 (1.50), 242 (2.06), 245 (1.26), 249 (1.71), 251 (1.25), 268 (1.43), 289 (1.35), 297 (1.07), 326 (1.54), 429 (2.80), 443 (1.78), 560 (1.52), 560 (1.53), 588 (1.32), 607 (1.29). At q = (1/2, 1/2, 1/2), which stands for 12.5% of the zone: 188 (1.58), 190 (1.31), 210 (2.17), 221 (1.41), 228 (1.37), 234 (1.84), 241 (1.31), 246 (1.19), 294 (1.49), 295 (1.48), 313 (1.21), 322 (1.41), 426 (2.09), 455 (1.83), 551 (1.54), 561 (1.58), 600 (1.41), 603 (1.20).", "In DFT the crystal has no imaginary mode at the wavevectors that were calculated for these numbers, near the volume that zero-point motion gives it. The electrons are smeared by 0.25 eV, which can hide an instability that comes from states near the Fermi level. The crystal is stable throughout the zone in the learned potential PET-OMat, on a structure that the potential relaxed and DFT didn't. In a metal the axes are much less sure than their mean. Left out are defects, melting and other changes of phase, and any anharmonicity beyond the modes' shift with strain. The spins are held in their order of 0 K at every temperature, so the change of volume as that order is lost, as in Invar, is left out too, as is their heat capacity. Heat's excitation of an ion's low-lying d or f levels isn't calculated, so where such levels are unequally filled the axes can be far off.", "A separate calculation of its harmonic spectrum, by frozen waves, found no imaginary mode at its own wavevectors.", "The remaining notes are on the crystal's structure and ground state.", "In its magnetic order, a distortion strains the crystal by up to 1.0% and shifts atoms by up to 0.01 Å, which is averaged out in the structure that is given."]}, "run_times": {"this_property": ["The learned potential PET-OMat, relaxation, and quasi-harmonic phonons in supercells (6-atom unit cell): 71 s on 4 vCPUs (AMD EPYC).", "r²SCAN single point (6 atoms, 12×12×12 k-mesh, spin-polarised): 61 s on 4 vCPUs (AMD EPYC).", "r²SCAN single point, 19 runs (6 atoms, 12×12×12 k-mesh, spin-polarised): 49 to 58 s each on 4 vCPUs (AMD EPYC), summing to 16 min.", "r²SCAN single point, 264 runs (spin-polarised): from 24 s (12 atoms, 256 k-points) to 2.4 min (24 atoms, 120 k-points) on 16 vCPUs, summing to 4.7 h.", "Together these used 76 vCPU-hours."]}}